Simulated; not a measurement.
{"formula": "CuSbS3", "space_group": "R-3", "property": "surface energy and band edges", "of": {"face": "(0 1 -1 2)", "termination": "S, with Sb at 0.72 Å beneath it as cut"}, "method": {"name": "r²SCAN+rVV10 on a slab, with HSE06 for the band edges that are marked so", "program": "dft", "known_error": "In our tests on ten faces, ionisation energies were on average 0.4 eV off in HSE06 and 0.8 in r²SCAN, and up to 1.1 and 1.7 too low (MgO), and seven faces' affinities 0.3 and 0.4 eV off on average, and up to 0.9 and 1.2; the surface energy is untested."}, "notes": ["The band edges are the crystal's own, and leave out the face's states in the gap.", "Layers, chains or molecules can stay where the learned potential left them, with forces under the limit, so the outer atoms' moves are unsure.", "The cut parts a slightly buckled plane of atoms, and a face that ends in the whole plane can have very different values.", "The cut breaks 9.0 Sb–S (2.54 Å) and 4.5 Cu–S (2.21 Å) bonds per nm², for the two new faces together.", "The slab is bare and stoichiometric. A learned potential (PET-OMat) chose its cut and starting positions, from which r²SCAN+rVV10 relaxed it, with its middle held. A reconstruction may have been missed.", "The values leave out spin–orbit coupling.", "The remaining notes are on the crystal's structure and ground state.", "r²SCAN+rVV10 puts Cu's and Ag's filled d levels too high, so such a compound's gap is typically 0.6 to 1.1 eV too narrow, and can close."], "caution": "Some of these results are doubtful; see the notes after them.", "values": {"surface_energy_J_per_m2": 0.41, "ionisation_energy_eV": 5.38, "electron_affinity_eV": 5.09, "ionisation_energy_hse06_eV": 5.95, "electron_affinity_hse06_eV": 5.07, "filled_surface_states_above_valence_top_eV": 0.4, "tensile_surface_stress_averaged_over_directions_N_per_m": 0.2, "outer_atoms_move_out_from_slab_middle_A": {"S": -0.16}}, "structure": {"cell": {"a": 6.282, "c": 18.16}, "sites": [["Cu", "6c", 0, 0, 0.0752], ["Sb", "6c", 0, 0, 0.3345], ["S", "18f", 0.0033, 0.3522, 0.9168]], "relaxed_in": "r²SCAN+rVV10", "starting_structure": "a calculated one from the Alexandria database", "slab": {"atoms": 50, "thickness_A": 23.3, "surface_cell": {"a": 6.28, "b": 7.06, "gamma": 90.0}}}, "ground_state": {"method": "r²SCAN+rVV10", "program": "dft", "energy_above_hull_meV_per_atom": 38, "magnetic_order": "none"}, "notes_on_the_results": {"notes": ["Relaxing forms new S–S bonds of 2.09 Å.", "It moves S atoms by up to 3.1 Å, so the values are of a face that has rearranged, and may no longer end as it was cut.", "The whole of the slab's own gap lies at least 0.1 eV above the crystal's gap. In a thick crystal, charge would pass between the face and the inside and bend the bands, so the ionisation energy and the affinity may be too high by about as much."]}, "run_times": {"this_property": ["The learned potential PET-OMat, first guess at the structure, which DFT may not use (10 atoms): 12 s on 4 vCPUs (AMD EPYC).", "The learned potential PET-OMat, screening and relaxations of candidate slabs, 3 runs (at most 128 atoms): from 50 s (1 face) to 5.3 min (13 faces) on 16 vCPUs (AMD EPYC), summing to 7.5 min.", "r²SCAN+rVV10 relaxation in a fixed cell (30 atoms, 16 k-points, cell with vacuum, 5 steps): 41 s on 4 vCPUs (Intel Xeon 6975P-C).", "r²SCAN+rVV10 relaxation in a fixed cell, 5 runs (cell with vacuum): from 16 s (40 atoms, 16 k-points, 2 steps) to 1.7 min (60 atoms, 12 k-points, 7 steps) on 16 vCPUs (Intel Xeon), summing to 4.6 min.", "r²SCAN+rVV10 single point, 4 runs: from 24 s (10 atoms, 150 k-points) to 36 s (30 atoms, 25 k-points, cell with vacuum) on 4 vCPUs (Intel Xeon), summing to 2.0 min.", "r²SCAN+rVV10 single point, 8 runs: from 10 s (40 atoms, 25 k-points, cell with vacuum) to 62 s (50 atoms, 20 k-points, cell with vacuum) on 16 vCPUs (Intel Xeon), summing to 3.7 min.", "r²SCAN+rVV10 single point with band energies, 3 runs (cell with vacuum): from 22 s (40 atoms, 25 k-points, bands at 8 k-points) to 1.8 min (60 atoms, 12 k-points, bands at 17 k-points) on 16 vCPUs (Intel Xeon), summing to 3.7 min.", "r²SCAN+rVV10 single point with band energies, 2 runs (10 atoms, bands at 1 k-point): 12 s (81 k-points) and 12 s (98 k-points) on 4 vCPUs (Intel Xeon).", "HSE06 single point with band energies, 2 runs (10 atoms, 81 k-points): 17 s (bands at 3 k-points) and 29 s (bands at 2 k-points) on 16 vCPUs.", "HSE06 single point (10 atoms, 81 k-points): 33 s on 16 vCPUs (Intel Xeon).", "HSE06 single point, 3 runs (cell with vacuum): from 60 s (30 atoms, 9 k-points) to 2.6 min (40 atoms, 6 k-points) on 16 vCPUs (Intel Xeon), summing to 5.7 min.", "Together these used 7.3 vCPU-hours.", "These runs were for 3 cuts of its faces together."]}}